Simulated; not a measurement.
{"series": "Core levels after adsorption of the metal carbonyls on bare TiN(100)", "what_changes": "the metal", "about": "These values are gathered from the members' own records, and the series may have further members that aren't given here. A pair of members is compared in the methods that have both. The methods disagree on it if two put it in opposite orders, each by more than any stated margin, and it's otherwise too close to tell if one is within that margin. Signs are counted likewise. A percentage is null where the mean size is within the margin. Agreement between methods doesn't show that they're right.", "quantities": [{"quantity": "O 1s binding energy from the Fermi level, in eV", "methods_and_checks": ["Plane-wave PAW DFT in VASP 6.6.1, as the difference of total energies with and without a core hole, corrected on a surface for the hole's periodic images. Each functional takes the same structure, which r²SCAN+rVV10 in our DFT code relaxed, mostly from a learned potential's proposal. Each element's binding energies are tied to one measured line, so the functionals' agreement on their size shows little, and it's their changes between members that test them. The runs have a frozen core, and on our test molecules r²SCAN's 2p shifts of Al, Si, P and S were on average 6 to 7% larger than all-electron PySCF's, by up to 0.6 eV, and some metals' were off by as large a share or more. A small shift whose initial- and final-state parts nearly cancel can be off by a larger one. A member with unlike atoms of an element gives the sort that its note names. Unless the quantity names an element, that atom can be of another element from one member to the next, as the one that binds comes first. Outside metals each face has its own zero, its vacuum level, so a change of binding energy between faces includes that of their potentials, and spectra wouldn't show it as it stands. Members can differ in their site and coverage, and their own records have the known errors."], "members": [{"member": "Mo(CO)6", "note": "", "r²SCAN": 533.01, "RPBE": 532.85, "PBEsol": 532.97}, {"member": "W(CO)6", "note": "1s of O in W(CO)6, bonded to C, and to Ti of the surface; the mean of 1 at 531.76 and 3 at 533.34 in r²SCAN; its sort is unchecked against measurements", "r²SCAN": 532.95, "RPBE": 532.78, "PBEsol": 532.91}], "agreement": {"margin": 0.1, "all methods": {"on_each_member's_sign": {"agree": 2, "disagree": 0}, "on_each_pair's_order": {"agree": 0, "disagree": 0, "too_close_to_tell": 1}}, "RPBE against r²SCAN": {"on_each_member's_sign": {"agree": 2, "disagree": 0}, "on_each_pair's_order": {"agree": 0, "disagree": 0, "too_close_to_tell": 1}, "mean_difference": -0.165, "mean_absolute_difference_as_percent_of_the_mean_size": 0.0, "mean_absolute_difference_in_changes_between_members_as_percent_of_their_mean_size": null}, "PBEsol against r²SCAN": {"on_each_member's_sign": {"agree": 2, "disagree": 0}, "on_each_pair's_order": {"agree": 0, "disagree": 0, "too_close_to_tell": 1}, "mean_difference": -0.04, "mean_absolute_difference_as_percent_of_the_mean_size": 0.0, "mean_absolute_difference_in_changes_between_members_as_percent_of_their_mean_size": null}}}, {"quantity": "C 1s binding energy from the Fermi level, in eV", "methods_and_checks": ["Plane-wave PAW DFT in VASP 6.6.1, as the difference of total energies with and without a core hole, corrected on a surface for the hole's periodic images. Each functional takes the same structure, which r²SCAN+rVV10 in our DFT code relaxed, mostly from a learned potential's proposal. Each element's binding energies are tied to one measured line, so the functionals' agreement on their size shows little, and it's their changes between members that test them. The runs have a frozen core, and on our test molecules r²SCAN's 2p shifts of Al, Si, P and S were on average 6 to 7% larger than all-electron PySCF's, by up to 0.6 eV, and some metals' were off by as large a share or more. A small shift whose initial- and final-state parts nearly cancel can be off by a larger one. A member with unlike atoms of an element gives the sort that its note names. Unless the quantity names an element, that atom can be of another element from one member to the next, as the one that binds comes first. Outside metals each face has its own zero, its vacuum level, so a change of binding energy between faces includes that of their potentials, and spectra wouldn't show it as it stands. Members can differ in their site and coverage, and their own records have the known errors."], "members": [{"member": "Mo(CO)6", "note": "", "r²SCAN": 284.58, "RPBE": 284.55, "PBEsol": 284.79}, {"member": "W(CO)6", "note": "1s of C in W(CO)6, bonded to O and W, and to Ti of the surface; its sort is unchecked against measurements", "r²SCAN": 284.56, "RPBE": 284.53, "PBEsol": 284.77}], "agreement": {"margin": 0.1, "all methods": {"on_each_member's_sign": {"agree": 2, "disagree": 0}, "on_each_pair's_order": {"agree": 0, "disagree": 0, "too_close_to_tell": 1}}, "RPBE against r²SCAN": {"on_each_member's_sign": {"agree": 2, "disagree": 0}, "on_each_pair's_order": {"agree": 0, "disagree": 0, "too_close_to_tell": 1}, "mean_difference": -0.03, "mean_absolute_difference_as_percent_of_the_mean_size": 0.0, "mean_absolute_difference_in_changes_between_members_as_percent_of_their_mean_size": null}, "PBEsol against r²SCAN": {"on_each_member's_sign": {"agree": 2, "disagree": 0}, "on_each_pair's_order": {"agree": 0, "disagree": 0, "too_close_to_tell": 1}, "mean_difference": 0.21, "mean_absolute_difference_as_percent_of_the_mean_size": 0.1, "mean_absolute_difference_in_changes_between_members_as_percent_of_their_mean_size": null}}}, {"quantity": "shift from the substrate's own line, of a surface atom that the species has changed, in eV", "methods_and_checks": ["Plane-wave PAW DFT in VASP 6.6.1, as the difference of total energies with and without a core hole, corrected on a surface for the hole's periodic images. Each functional takes the same structure, which r²SCAN+rVV10 in our DFT code relaxed, mostly from a learned potential's proposal. Each element's binding energies are tied to one measured line, so the functionals' agreement on their size shows little, and it's their changes between members that test them. The runs have a frozen core, and on our test molecules r²SCAN's 2p shifts of Al, Si, P and S were on average 6 to 7% larger than all-electron PySCF's, by up to 0.6 eV, and some metals' were off by as large a share or more. A small shift whose initial- and final-state parts nearly cancel can be off by a larger one. A member with unlike atoms of an element gives the sort that its note names. Unless the quantity names an element, that atom can be of another element from one member to the next, as the one that binds comes first. Outside metals each face has its own zero, its vacuum level, so a change of binding energy between faces includes that of their potentials, and spectra wouldn't show it as it stands. Members can differ in their site and coverage, and their own records have the known errors."], "members": [{"member": "Mo(CO)6", "note": "2p3/2 of surface Ti bonded to 5 N, and to O of the species; its sort is unchecked against measurements", "r²SCAN": 0.21, "RPBE": 0.16, "PBEsol": 0.16}, {"member": "W(CO)6", "note": "2p3/2 of surface Ti bonded to 5 N, and to O of the species; its sort is unchecked against measurements", "r²SCAN": 0.22, "RPBE": 0.17, "PBEsol": 0.17}], "agreement": {"margin": 0.1, "all methods": {"on_each_member's_sign": {"agree": 2, "disagree": 0}, "on_each_pair's_order": {"agree": 0, "disagree": 0, "too_close_to_tell": 1}}, "RPBE against r²SCAN": {"on_each_member's_sign": {"agree": 2, "disagree": 0}, "on_each_pair's_order": {"agree": 0, "disagree": 0, "too_close_to_tell": 1}, "mean_difference": -0.05, "mean_absolute_difference_as_percent_of_the_mean_size": 23.3, "mean_absolute_difference_in_changes_between_members_as_percent_of_their_mean_size": null}, "PBEsol against r²SCAN": {"on_each_member's_sign": {"agree": 2, "disagree": 0}, "on_each_pair's_order": {"agree": 0, "disagree": 0, "too_close_to_tell": 1}, "mean_difference": -0.05, "mean_absolute_difference_as_percent_of_the_mean_size": 23.3, "mean_absolute_difference_in_changes_between_members_as_percent_of_their_mean_size": null}}}]}